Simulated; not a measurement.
{"reaction": "[Mo(OMe)4]2 → 2 Mo(OMe)4", "what": "Splitting the dimer of tetramethoxomolybdenum, in the gas", "ligands": {"OMe": "methoxo"}, "about": "Each species is calculated as one uncharged molecule in vacuum, in its lowest form found, whatever its form in a real solid, liquid or vapour. Molecules are chosen to fill series, and some have never been made.", "series": ["Splitting the dimer of M(OMe)4, in the gas", "Splitting the dimer of MoZ4, in the gas"], "method": {"program": "The DFT code, in Gaussian basis sets, with all electrons and scalar relativity (X2C).", "structures": "Shapes, conformers and spins were searched with the learned potential OrbMol-v2. The lowest few of each spin were then relaxed in PBE0-D3(BJ), which also gave the harmonic vibrations. That used x2c-TZVPPall on C and H, and the energies' basis on other atoms.", "energies": "Single points on those structures, each with a search for lower electronic states, in x2c-TZVPPall (quadruple zeta from K on) with added diffuse functions, and with no counterpoise correction. Open shells are unrestricted, and so is a singlet where that lowers it. Each species has the spin that is lowest in ωB97M-V, which is the main method. ωB97M(2) is a double hybrid. Its second-order term can fail badly for a partly filled d shell, above all in the first row.", "thermal_terms": "An ideal gas at 1 bar, of rigid rotors with PBE0-D3(BJ)'s unscaled harmonic vibrations. The entropy of modes under about 100 cm⁻¹ is damped by Grimme's formula. Only one conformer counts, so entropies and free energies of floppy molecules are rough. All the methods share these terms, and the spin–orbit shift.", "charges_and_bond_orders": "Intrinsic charges and spin populations come from the DFT code's own form of intrinsic atomic orbitals, and bond orders are Wiberg–Mayer indices in similar orbitals.", "spin_orbit_coupling": "Its shift is that of self-consistent two-component PBE0, in a triple-zeta basis with spin–orbit core potentials on heavy atoms. A light degenerate radical has its first-order lowering instead, and a free F, Cl or Br atom has its hydride's shift plus that lowering (an atom's from the DFT code's built-in PBE atom)."}, "check_against_measurements": "This reaction counts as unchecked, as the check had too few cases like it. On 20 measured enthalpies of splitting dimers (halides of Li, Na, K, Al, Ga, In, Sn and Fe, and Al2Me6), ωB97M-V is off by a mean of 5 kJ/mol (3.1%), and passes the marks that were set beforehand.", "check_of_the_search": "Of 139 random reactions that were searched again, with 2.5 times the effort and other random starts, 0 of 263 species and 2 of 32 saddles came out over 4 kJ/mol lower. The largest fall in a barrier was 41 kJ/mol (13%). The reaction enthalpies moved by a mean of 0.1 kJ/mol (0.04%). That leaves out 1 whose repeat hadn't ended.", "doubts": ["Some of these results are doubtful; see the notes after them."], "products_less_reactants": {"enthalpy_at_298_K_kJ_per_mol": {"ωB97M-V": 190.1, "PBE0-D3(BJ)": 194.1, "r²SCAN-D4": 181.1, "ωB97M(2)": 172.8}, "agreement": "The 4 values agree on its sign. They span 21 kJ/mol, or 11% of ωB97M-V's.", "its_parts_kJ_per_mol": {"ωB97M-V electronic energy": 194.2, "spin–orbit shift": -0.2, "PBE0-D3(BJ) zero-point energy": -4.0, "heating to 298 K": 0.1}, "PBE0-D3(BJ)_entropy_at_298_K_J_per_mol_K": 205, "ωB97M-V_Gibbs_energy_at_1_bar_kJ_per_mol": {"298 K": 129, "500 K": 91, "700 K": 55}, "D3(BJ)_dispersion's_part_of_PBE0's_value_kJ_per_mol": 39.6}, "ceilings_on_the_rate": {"method": "A rough ceiling, as no path was searched: the equilibrium constant, times the rate at which the two products would rejoin if every collision of hard spheres 5 Å across did so, and at most kT/h. A barrier to rejoining, a change of spin or the need to line up makes the real rate lower, perhaps by powers of ten. It's the forward rate alone, in the high-pressure limit, so a small molecule at a reactor's pressure can be far slower, and a surface far faster. The rates aren't checked against measurements, and an error of 10 kJ/mol changes one 8-fold at 300 °C. The methods share their entropies, whose error can be tenfold too, and isn't in the spread.", "200 °C": {"log10_of_the_rate_per_s": {"ωB97M-V": -1.3, "PBE0-D3(BJ)": -1.7, "r²SCAN-D4": -0.3, "ωB97M(2)": 0.6}, "spread_across_methods_in_powers_of_ten": 2.4, "in_ωB97M-V": {"set_by": "the products' parting", "ΔH_kJ_per_mol": 187, "log10_of_the_prefactor_of_exp(−ΔH/RT)_per_s": 19.3}}, "300 °C": {"log10_of_the_rate_per_s": {"ωB97M-V": 2.2, "PBE0-D3(BJ)": 1.8, "r²SCAN-D4": 3.0, "ωB97M(2)": 3.7}, "spread_across_methods_in_powers_of_ten": 1.9, "in_ωB97M-V": {"set_by": "the products' parting", "ΔH_kJ_per_mol": 185, "log10_of_the_prefactor_of_exp(−ΔH/RT)_per_s": 19.0}}, "400 °C": {"log10_of_the_rate_per_s": {"ωB97M-V": 4.5, "PBE0-D3(BJ)": 4.2, "r²SCAN-D4": 5.2, "ωB97M(2)": 5.9}, "spread_across_methods_in_powers_of_ten": 1.7, "in_ωB97M-V": {"set_by": "the products' parting", "ΔH_kJ_per_mol": 183, "log10_of_the_prefactor_of_exp(−ΔH/RT)_per_s": 18.8}}}, "species": [{"species": "[Mo(OMe)4]2", "name": "tetramethoxomolybdenum dimer", "formula": "C8H24Mo2O8", "spin": "singlet", "⟨S²⟩_in_ωB97M-V": 2.005, "spins_tried": ["singlet", "quintet"], "electronic_energies_of_other_low_spins_over_this_one_kJ_per_mol": {"quintet": {"ωB97M-V": 4.9, "PBE0-D3(BJ)": 3.0, "r²SCAN-D4": 2.8, "ωB97M(2)": 4.9}}, "starts_relaxed": {"by the learned potential": 86, "by DFT, until clearly higher": 6}, "in_PBE0-D3(BJ)": {"bonds_to_the_centre": [{"ligand": "OMe", "count": 2, "binds": "bridging", "distances_Å": {"Mo–O": [1.958, 2.19]}, "sum_of_those_bonds'_orders": 0.94, "ligand's_intrinsic_charge_e": -0.36}, {"ligand": "OMe", "count": 2, "distances_Å": {"Mo–O": 1.962}, "bond_order": 0.74, "relaxed_force_constant_N_per_m": 288, "ligand's_intrinsic_charge_e": -0.49}, {"ligand": "OMe", "count": 4, "distances_Å": {"Mo–O": 1.877}, "bond_order": 0.93, "relaxed_force_constant_N_per_m": 377, "ligand's_intrinsic_charge_e": -0.36}], "angles_degrees": {"O–Mo–O": [77, 89, 91, 97, 116, 121, 168]}, "distance_between_the_centres_Å": 3.245, "bond_order_between_the_centres": 0.04, "centre's_charge_e": {"intrinsic": 1.57, "Bader": 2.29}, "centre's_intrinsic_spin_population": -1.8, "dipole_moment_D": 0.02, "highest_filled_level_eV": -4.99, "orbital_gap_eV": 3.79, "zero_point_energy_kJ_per_mol": 882.5, "entropy_at_298_K_J_per_mol_K": 792, "strongest_harmonic_infrared_bands_[cm⁻¹,km/mol]": [[528, 419], [615, 285], [1089, 932], [1130, 612], [3022, 451]], "atoms_Å": "Mo 0.000 0.000 0.000; C 2.734 0.223 -1.394; O 1.669 -0.546 -0.864; H 2.850 -0.016 -2.453; H 2.510 1.283 -1.270; H 3.653 -0.032 -0.863; C -0.250 3.019 0.192; O 0.468 1.895 -0.202; H -1.200 2.771 0.686; H 0.332 3.628 0.895; H -0.489 3.653 -0.672; C 0.059 1.041 2.793; O -0.156 0.001 1.871; H 0.831 1.735 2.449; H 0.379 0.601 3.741; H -0.864 1.601 2.968; C -2.226 1.135 -1.628; O -1.613 0.059 -0.959; H -1.488 1.827 -2.042; H -2.829 0.733 -2.446; H -2.885 1.687 -0.952; Mo 1.546 -2.733 -0.818; C -1.204 -2.956 0.543; O -0.136 -2.186 0.021; H -1.322 -2.724 1.603; H -0.984 -4.016 0.412; H -2.121 -2.693 0.012; C 1.814 -5.753 -0.975; O 1.083 -4.628 -0.606; H 2.781 -5.505 -1.437; H 1.256 -6.363 -1.697; H 2.023 -6.386 -0.104; C 1.551 -3.804 -3.601; O 1.736 -2.751 -2.686; H 0.769 -4.493 -3.272; H 1.260 -3.376 -4.564; H 2.479 -4.365 -3.739; C 3.743 -3.839 0.867; O 3.142 -2.775 0.170; H 4.318 -3.424 1.699; H 4.427 -4.390 0.215; H 2.999 -4.534 1.265"}}, {"species": "Mo(OMe)4", "name": "tetramethoxomolybdenum", "formula": "C4H12MoO4", "spin": "singlet", "spins_tried": ["singlet", "triplet"], "electronic_energies_of_other_low_spins_over_this_one_kJ_per_mol": {"triplet": {"ωB97M-V": 3.0, "PBE0-D3(BJ)": -7.9, "r²SCAN-D4": -2.9, "ωB97M(2)": 14.1}}, "starts_relaxed": {"by the learned potential": 74, "by DFT, until clearly higher": 4}, "in_PBE0-D3(BJ)": {"bonds_to_the_centre": [{"ligand": "OMe", "count": 4, "distances_Å": {"Mo–O": 1.856}, "bond_order": 0.97, "relaxed_force_constant_N_per_m": 379, "ligand's_intrinsic_charge_e": -0.32}], "angles_degrees": {"O–Mo–O": [95, 96, 143]}, "centre's_charge_e": {"intrinsic": 1.28, "Bader": 2.12}, "dipole_moment_D": 0.01, "highest_filled_level_eV": -4.92, "orbital_gap_eV": 3.75, "zero_point_energy_kJ_per_mol": 439.2, "entropy_at_298_K_J_per_mol_K": 499, "strongest_harmonic_infrared_bands_[cm⁻¹,km/mol]": [[595, 244], [622, 205], [1139, 1126], [3009, 327], [3080, 120]], "atoms_Å": "Mo 0.000 0.000 0.000; C -1.637 1.311 2.143; O -0.571 1.256 1.242; H -2.593 1.341 1.608; H -1.634 0.442 2.807; H -1.545 2.216 2.750; C 2.928 0.264 -0.595; O 1.818 0.275 0.254; H 3.061 -0.727 -1.044; H 2.814 1.000 -1.397; H 3.822 0.512 -0.017; C -1.720 1.339 -2.061; O -1.391 0.294 -1.194; H -2.612 1.063 -2.631; H -1.930 2.255 -1.499; H -0.904 1.537 -2.763; C 0.435 -2.922 0.518; O 0.145 -1.826 -0.299; H 0.382 -3.836 -0.078; H 1.443 -2.833 0.939; H -0.283 -2.998 1.340"}}], "notes_on_the_results": {"doubts": ["In ωB97M-V, [Mo(OMe)4]2 is a mixture of spins (⟨S²⟩ is 2.00, against 0.00 for a pure singlet), and its energy isn't corrected for that.", "In ωB97M-V the quintet of [Mo(OMe)4]2 is only 5 kJ/mol higher, which is too little to be sure of its spin.", "The methods disagree on the spin of Mo(OMe)4: the triplet is lower in PBE0-D3(BJ) and r²SCAN-D4. Every value is for the singlet."], "remarks": ["The dimer is bridged by 2 OMe."]}, "run_times": ["search over shapes, conformers and spins, with the learned potential OrbMol-v2, 2 runs (21 to 42 atoms): 344 to 1,155 s each on 4 vCPUs (AMD EPYC).", "PBE0-D3(BJ) relaxations and vibrations, in the DFT code (42 atoms): 735 s on one H200.", "single points in four functionals, with PBE0's charges and bond orders, in the DFT code, 2 runs (42 atoms): 1,010 to 1,735 s each on 16 vCPUs (AMD EPYC).", "PBE0-D3(BJ) relaxations and vibrations, in the DFT code (21 atoms): 1,173 s on 8 vCPUs (AMD EPYC).", "single points in four functionals, with PBE0's charges and bond orders, in the DFT code, 2 runs (21 atoms): 220 to 509 s each on 8 vCPUs (AMD EPYC).", "PBE0 single points without and with spin–orbit coupling, in the DFT code (42 atoms): 889 s on 16 vCPUs (AMD EPYC).", "PBE0 single points without and with spin–orbit coupling, in the DFT code (21 atoms): 36 s on 8 vCPUs (AMD EPYC)."]}